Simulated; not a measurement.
{"formula": "ZnGa2Se4", "space_group": "I-4", "property": "point defect", "of": {"defect": "Ga on Zn's site"}, "method": {"name": "HSE06 supercell at one k-point, with the atoms held where r²SCAN left them after a search in PBEsol, and corrected for its size", "program": "VASP 6.6.1, with our DFT code for the band gap and the permittivities, and pydefect 0.10.1 for the correction", "known_error": "This sort of defect wasn't checked systematically, but donors' levels deeper than 0.1 eV were 0.3 eV from measured ones on average, and anion vacancies' 0.5 eV."}, "notes": ["Charges from +1 to −1 were calculated, in a supercell of 56 atoms whose images lie 11.1 Å apart. There, at one mean-value k-point, away from Γ, VASP relaxed eleven defect structures with PBEsol, and then, with r²SCAN, the best at each charge that the defect held. A relaxation stops, often at its first step in the second functional, once it is predicted to gain under 4 meV more in the first or 8 meV in the second, and that gain is counted. One that runs out of steps may have up to 50 meV left. The size correction (after Kumagai and Oba) uses a static permittivity of 9.6 to 10.1 by axis.", "Only the nearest neighbours are listed, so longer bonds may be left out.", "The remaining notes are on the crystal's structure and ground state.", "The gap in r²SCAN is typically 20 to 30% too narrow, by our tests."], "caution": "Some of these results are doubtful; see the notes after them.", "values": {"host_band_gap_eV": 2.52, "stable_charges": [1, 0], "transition_levels": [{"charges": "+1/0", "above_valence_band_eV": 2.49, "below_conduction_band_eV": 0.03, "kind": "shallow donor"}]}, "structure": {"cell": {"a": 5.569, "c": 10.929}, "sites": [["Zn", "2a", 0, 0, 0], ["Ga", "2b", 0, 0, 0.5], ["Ga", "2c", 0, 0.5, 0.25], ["Se", "8g", 0.2362, 0.257, 0.6322]], "relaxed_in": "r²SCAN", "starting_structure": "a calculated one from the Materials Project"}, "ground_state": {"method": "r²SCAN", "program": "our DFT code", "energy_above_hull_meV_per_atom": 0, "magnetic_order": "none"}, "notes_on_the_results": {"notes": ["VASP then ran HSE06 on three of the defect's structures and on the perfect cell, with the atoms held. Those are the states that were stable in r²SCAN or might become so, and the hybrid hasn't tested any other charge. The valence-band top is the perfect cell's highest level, moved by r²SCAN's step from its k-point to the true top, and the gap of 2.5 eV is HSE06's by our DFT code.", "As the Fermi level rises through the gap, the defect's charge goes from +1 to 0. (+1/0) is shallow: no deeper state of its electron was found, and a hydrogen-like model with a calculated band mass of 0.18 free-electron masses binds it by roughly 0.026 eV. No negative state was found to be stable in the gap (though −1 misses by only 0.01 eV).", "Counting from the valence-band top, the study from r²SCAN's energies, in the same gap, has (+1/0) at 2.40 eV; (0/−1) at 2.43 eV.", "At a charge of +1, it has 4 Se at 2.46 Å, where Zn had 4 Se at 2.47 Å.", "A shallow level's depth isn't the hybrid's own, since the model takes its mass and permittivity from the study in r²SCAN. HSE06 often makes so wide a gap too narrow, by a few tenths of an eV or, in the widest, by over 2 eV, so levels may lie further from one edge or both than is given, and one just inside the true gap may be missed."]}, "run_times": {"this_property": ["Our DFT code, r²SCAN single point (7 atoms, 4×4×4 k-mesh): 7 s on 4 vCPUs (AMD EPYC).", "Our DFT code, HSE06 single point with band energies (7 atoms, 4×4×4 k-mesh, bands at 2 k-points): 37 s on 16 vCPUs (AMD EPYC).", "Our DFT code, r²SCAN single point with band energies (7 atoms, 128 k-points, bands at 4 k-points): 13 s on 4 vCPUs (AMD EPYC).", "Our DFT code, r²SCAN DFPT Γ-point phonons, permittivity and Born charges with their ground state (7 atoms, 5×5×5 k-mesh, further k-points of its own for the field's response): 41 s on 16 vCPUs (AMD EPYC).", "pydefect, finite-size charge corrections, 12 runs: 2 to 3 s each on 4 vCPUs (AMD EPYC), summing to 28 s.", "Its runs, timed or not, include those on the perfect crystal, and the semilocal search for the defect's structures."]}}